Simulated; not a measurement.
{"formula": "Ru2TiSi", "space_group": "Fm-3m", "property": "a calculation that gave no result", "of": "the cohesive energy", "method": {"name": "diffusion Monte Carlo on cohesion, starting from the crystal as relaxed in r²SCAN", "program": "Quantum ESPRESSO 7.5", "in_general": "Fixed-node diffusion Monte Carlo on LDA's orbitals with ccECP pseudopotentials, extrapolated from two supercells and two time steps, without vibrations or spin–orbit coupling. In our tests this set-up missed twelve simple crystals' measurements without zero-point energy (Goldzak et al., 2022) by 0.05 eV per atom on average and 0.12 at most. r²SCAN's average was 0.06. This set-up missed some compounds of Ti or later groups' metals by up to 0.8. Quantum ESPRESSO gives the crystal's orbitals and size corrections, and QMCPACK its energy. The free atoms are QMCPACK's on PySCF's orbitals, or PySCF's alone for H, Li, Be, Na and Mg. Our own scripts extrapolate the energies."}, "notes": ["Its times may leave out other runs that it had begun."], "structure": {"cell": {"a": 5.96}, "sites": [["Ru", "8c", 0.25, 0.25, 0.25], ["Ti", "4a", 0, 0, 0], ["Si", "4b", 0.5, 0.5, 0.5]], "relaxed_in": "r²SCAN", "starting_structure": "a calculated one from the Materials Cloud three-dimensional crystals database, as copied in the data set Massive Atomic Diversity"}, "notes_on_the_results": {"notes": ["The calculation failed on Ru₂TiSi in Fm-3m. It has almost no gap in LDA, whose orbitals this tool takes, and the tool is set up only for a clear one."]}, "run_times": {"this_calculation": ["Quantum ESPRESSO, LDA ground states without and with the KZK finite-size correction (4 atoms, 288 k-points, 500 Ry cutoff): 23 min on 16 vCPUs (AMD EPYC)."]}}